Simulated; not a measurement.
{"material": "amorphous Bi₇₀Ta₃₀ oxide", "family": "optical oxide films and glasses", "design": {"base": "Bi", "second": "Ta", "second_percent": 30, "third": null, "third_percent": 0, "fourth": null, "fourth_percent": 0}, "nominal_atomic_percent": {"Bi": 25.0, "O": 64.29, "Ta": 10.71}, "method": "One cell of this glass, which learned potentials quenched from the melt and DFT then relaxed. One cell's values scatter about the glass's. Springs kept the hot anions from pairing. So fast a quench leaves more disorder than a real glass has, and the composition may really crystallise or unmix. VASP then calculated the cells in r²SCAN+rVV10 at one k-point, without spin. A cell counts as relaxed if no force is over 0.15 eV/Å. A learned potential proposes how the ions follow a strain or a field, and directions in which it slides are pinned. That can leave one cell's modulus a fifth too high. The moduli are Voigt's averages, an upper bound. Neighbours are counted within 1.32 times the cation's usual distance to its three nearest anions, and their means are over the cations. The mean bond length averages each kind of bond's median. The formation energy is from the elements' crystals and molecules, whose runs had their own cutoff and k-meshes, with no correction. The electrons' responses are plain r²SCAN's. ε∞ and the Born charges are from our DFT code, by perturbation theory on a 3×3×3 mesh, and the ions' part of κ from its r²SCAN+rVV10 forces at one k-point. For the charges and the ions' part, our DFT code first relaxed each cell's atoms and volume again, in r²SCAN+rVV10. ε∞, the other values and any relaxed structure shown are of the cells as VASP had relaxed them. The spectrum is VASP's, of independent electrons on a 2×2×2 mesh, with the empty bands raised by HSE06's shift. Tauc's line is fitted where α is 30,000 to 200,000 per cm, and no gap is given where it ends well below the cells' lowest transitions. The index is at 633 nm, from our DFT code's ε∞, with that spectrum's dispersion.", "check_against_measurements": {"summary": "Against measurements on dense films and bulk glasses of oxides and oxynitrides, this method's mean error, and its root-mean-square error in a change, were: density 1% low and 5% (45 cases); Young's modulus 18% low and 21% (29 cases); index 1% high and 3% (34 cases); dielectric constant κ 3% low and 37% (76 cases); Tauc gap 13% low and 23% (31 cases, and 1 with no value). Over amorphous materials of all sorts, they were 1% high and 2% for 50 bond lengths, and 1% high and 13% for 53 coordination numbers. No formation energy or thermal conductivity was compared. Those cases had ε∞, the Born charges and the forces from VASP, so the index and κ with our DFT code's haven't been compared with measurements.", "properties": {"density": {"bar": "met", "least_change_taken_as_resolved": "12%"}, "Young's modulus": {"bar": "missed, with an error in a change of 21% (23% among films), against a bar of 11% and 64% for predicting no change", "least_change_taken_as_resolved": "26%"}, "refractive index": {"bar": "missed, with an error in a change of 4.1% among films, against a bar of 3.5% and 19% for predicting no change", "least_change_taken_as_resolved": "7%"}, "dielectric constant κ": {"bar": "missed, with an error in a change of 37% (45% among films), against a bar of 15% and 90% for predicting no change", "least_change_taken_as_resolved": "57%"}, "Tauc gap": {"bar": "missed, with an error in a change of 23%, against a bar of 9% and 39% for predicting no change", "least_change_taken_as_resolved": "26%"}, "mean bond length": {"bar": "missed, with an error in a change of 2.7% among films, against a bar of 2% and 22% for predicting no change", "least_change_taken_as_resolved": "4%"}, "mean coordination number": {"bar": "missed, with an error in a change of 13% (15% among films), against a bar of 10% and 69% for predicting no change", "least_change_taken_as_resolved": "17%"}}}, "atoms_in_the_cell": {"Bi": 26, "O": 64, "Ta": 10}, "density_g_per_cm3": 8.974, "youngs_modulus_gpa": 67.045, "mean_coordination": 5.75, "mean_bond_length_angstrom": 2.227, "formation_energy_ev_per_atom": -1.957, "static_dielectric_constant": 37.401, "refractive_index": 2.421, "tauc_gap_ev": 3.57, "bulk_modulus_gpa": 45.743, "shear_modulus_gpa": 26.696, "electronic_dielectric_constant": 5.489, "hse06_gap_between_levels_at_gamma_ev": 3.766, "failures": [], "structure_from_the_learned_potential": {"cubic_cell_side_angstrom": 11.714, "positions_angstrom": {"Bi": [[0.269, 3.133, 6.443], [0.347, 6.751, 0.962], [10.843, 2.525, 0.548], [10.285, 8.699, 4.339], [4.66, 3.718, 3.92], [2.342, 10.641, 6.568], [10.19, 0.481, 4.102], [9.172, 9.255, 10.423], [10.357, 4.091, 3.624], [8.246, 6.038, 9.618], [2.673, 9.741, 2.994], [9.581, 1.257, 9.311], [7.852, 0.34, 0.579], [3.804, 6.854, 1.347], [8.14, 6.643, 2.051], [3.05, 4.209, 11.326], [6.214, 11.552, 4.899], [2.315, 9.491, 10.422], [8.2, 5.888, 6.047], [5.434, 11.222, 9.495], [1.763, 1.307, 9.798], [6.021, 3.027, 9.43], [11.401, 8.736, 7.765], [4.361, 1.32, 0.918], [5.059, 7.231, 9.068], [1.605, 6.149, 4.407]], "O": [[7.572, 11.651, 6.759], [6.845, 9.491, 5.544], [5.12, 3.335, 11.651], [6.286, 9.954, 2.646], [1.96, 7.424, 2.644], [2.546, 2.057, 11.649], [3.48, 2.682, 2.452], [8.559, 11.245, 10.276], [4.196, 3.63, 7.314], [11.137, 3.117, 10.081], [1.675, 0.001, 4.778], [7.456, 9.132, 8.419], [9.868, 0.67, 1.784], [5.956, 1.899, 6.023], [7.915, 3.783, 5.675], [6.102, 7.452, 2.3], [6.443, 6.692, 5.049], [3.416, 2.284, 5.004], [3.297, 11.456, 10.272], [7.052, 5.636, 7.989], [3.451, 0.12, 2.798], [1.166, 10.099, 8.61], [7.913, 2.211, 8.288], [8.267, 8.247, 3.485], [9.92, 1.796, 6.368], [1.129, 5.596, 8.778], [10.749, 6.64, 10.68], [3.934, 9.031, 9.172], [6.79, 2.02, 1.653], [5.295, 7.65, 11.461], [4.673, 1.416, 8.631], [3.337, 5.263, 3.681], [6.532, 4.912, 1.98], [9.053, 5.735, 3.755], [7.432, 4.417, 10.74], [5.62, 10.636, 11.617], [2.163, 7.104, 11.639], [8.102, 1.181, 4.465], [4.394, 8.732, 4.274], [0.247, 5.321, 2.918], [7.789, 8.891, 0.306], [10.884, 4.694, 5.576], [9.87, 5.075, 8.728], [3.948, 8.989, 1.442], [6.359, 1.196, 10.607], [8.913, 1.991, 11.271], [0.797, 1.017, 2.268], [9.317, 8.224, 6.369], [3.636, 6.584, 7.458], [0.756, 2.619, 4.459], [4.024, 5.408, 9.693], [9.01, 4.037, 1.32], [4.472, 11.522, 6.303], [0.414, 9.246, 5.921], [11.591, 0.645, 11.36], [0.553, 4.811, 11.699], [2.34, 1.011, 7.3], [2.449, 3.417, 9.397], [10.606, 9.794, 0.209], [9.411, 10.456, 5.073], [1.895, 4.609, 6.376], [9.95, 10.318, 7.975], [1.52, 10.306, 1.093], [11.114, 10.377, 2.982]], "Ta": [[7.235, 3.673, 0.843], [5.977, 9.121, 0.934], [11.445, 5.068, 9.876], [6.193, 8.317, 4.12], [8.337, 9.852, 6.968], [4.132, 1.723, 6.792], [11.545, 11.092, 1.213], [8.05, 2.041, 6.267], [2.92, 4.95, 7.953], [2.092, 1.39, 3.578]]}}, "structure_relaxed_by_dft": {"cubic_cell_side_angstrom": 11.522, "positions_angstrom": {"Bi": [[0.218, 3.053, 6.441], [0.183, 6.684, 0.981], [10.657, 2.477, 0.515], [10.214, 8.402, 4.295], [4.61, 3.743, 3.809], [2.408, 10.316, 6.45], [10.182, 0.393, 4.069], [9.062, 9.02, 10.221], [10.042, 3.974, 3.674], [8.012, 5.987, 9.613], [2.554, 9.616, 2.992], [9.294, 1.171, 9.073], [7.686, 0.311, 0.613], [3.619, 6.691, 1.439], [7.971, 6.559, 2.067], [2.885, 4.208, 11.071], [5.871, 11.519, 4.186], [2.53, 9.361, 10.28], [8.173, 5.757, 6.107], [5.596, 11.049, 9.261], [1.65, 1.246, 9.544], [5.891, 3.144, 9.211], [11.354, 8.313, 7.702], [4.158, 1.27, 0.738], [5.047, 7.214, 8.687], [1.466, 6.022, 4.427]], "O": [[7.908, 0.028, 7.181], [6.805, 9.738, 5.36], [4.923, 3.327, 0.007], [6.18, 9.915, 2.606], [1.817, 7.346, 2.596], [2.286, 2.11, 11.43], [3.311, 2.688, 2.406], [8.269, 10.985, 10.126], [4.274, 3.612, 7.088], [10.908, 3.057, 9.791], [1.6, 11.49, 4.722], [7.283, 8.829, 8.149], [9.749, 0.582, 1.754], [5.942, 1.811, 5.871], [7.9, 3.654, 5.357], [5.947, 7.373, 2.374], [6.418, 6.789, 5.208], [3.322, 2.295, 4.933], [3.299, 11.418, 10.159], [6.782, 5.482, 8.005], [3.507, 0.131, 2.876], [1.223, 9.786, 8.551], [7.769, 2.447, 8.107], [8.148, 8.234, 3.428], [9.847, 1.789, 6.203], [1.085, 5.462, 8.543], [10.494, 6.617, 10.434], [4.062, 9.191, 8.761], [6.48, 1.916, 1.809], [5.202, 7.557, 11.178], [4.757, 1.37, 8.4], [3.313, 5.353, 3.607], [6.201, 4.798, 2.104], [8.908, 5.769, 3.83], [7.268, 4.327, 10.689], [5.542, 10.459, 11.404], [2.004, 6.934, 11.458], [7.998, 0.896, 4.443], [4.336, 8.766, 4.317], [0.171, 5.167, 2.885], [7.698, 8.64, 0.422], [10.701, 4.699, 5.601], [9.581, 5.083, 8.526], [3.867, 8.833, 1.459], [6.246, 1.288, 10.534], [8.743, 1.949, 11.091], [0.807, 0.99, 2.197], [9.234, 7.933, 6.279], [3.535, 6.562, 7.195], [0.652, 2.546, 4.421], [3.988, 5.366, 9.442], [8.704, 3.91, 1.481], [4.404, 11.332, 5.954], [0.557, 8.846, 5.825], [11.315, 0.579, 11.094], [0.359, 4.726, 11.483], [2.354, 0.9, 7.221], [2.485, 3.317, 9.105], [10.568, 9.465, 0.154], [9.518, 10.19, 5.175], [1.921, 4.495, 6.146], [9.887, 9.87, 8.035], [1.62, 10.245, 0.981], [11.044, 10.095, 2.91]], "Ta": [[6.923, 3.558, 0.953], [5.847, 8.915, 0.883], [11.181, 4.992, 9.637], [6.145, 8.313, 4.17], [8.28, 9.716, 6.838], [4.096, 1.625, 6.626], [11.381, 10.873, 1.134], [7.905, 1.951, 6.119], [2.949, 4.861, 7.724], [2.057, 1.421, 3.547]]}}, "run_times": ["r²SCAN response to a field in our DFT code, 8 runs (100 to 101 atoms): 39 to 59 s each on one H100.", "r²SCAN+rVV10 relaxation in our DFT code, 4 runs (100 to 101 atoms): 78 to 460 s each on 8 vCPUs (AMD EPYC, Intel Xeon).", "r²SCAN+rVV10 force constants in our DFT code, along moves proposed by the learned potential PET-MAD-S 1.6, 4 runs (100 to 101 atoms): 262 to 1,157 s each on 8 vCPUs (AMD EPYC, Intel Xeon)."]}